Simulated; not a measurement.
{"formula": "RbK2VSe4", "space_group": "I-42m", "property": "effective masses", "method": {"name": "r²SCAN+rVV10 without spin–orbit coupling or phonons, as the bare bands' conductivity masses, averaged over each edge's carriers at 300 K", "program": "The DFT code and BoltzTraP2 26.3.1", "known_error": "In our tests against HSE06 with spin–orbit coupling, r²SCAN's mean masses were 8% off for the electrons of 12 semiconductors and 13% off for the holes of nine, which were mostly too light."}, "notes": ["A carrier's mass is the harmonic mean over directions.", "The distance to the next band is the least at one k-point, among the states within 0.1 eV of the edge.", "Coordinates of k are in the reciprocal axes of the conventional cell.", "The remaining notes are on the crystal's structure and ground state.", "The gap in r²SCAN+rVV10 is typically 20 to 30% too narrow, by our tests."], "structure": {"cell": {"a": 7.846, "c": 8.15}, "sites": [["Rb", "2a", 0, 0, 0], ["K", "4c", 0, 0.5, 0], ["V", "2b", 0, 0, 0.5], ["Se", "8i", 0.1689, 0.1689, 0.3386]], "relaxed_in": "r²SCAN+rVV10", "starting_structure": "a calculated one from the Open Quantum Materials Database"}, "values": {"electron_mass_mₑ": 1.3, "electron_masses_by_direction_mₑ": {"in the ab plane": 1.4, "along c": 1.1}, "electron_density_of_states_mass_mₑ": 1.5, "effective_density_of_conduction_states_at_300_K_per_cm3": 4.6e+19, "conduction_bottom_at": "zone-boundary point k = (0, 0, 1)", "distance_to_the_next_conduction_band_eV": 0.0, "hole_mass_mₑ": 1.2, "hole_masses_by_direction_mₑ": {"in the ab plane": 1.3, "along c": 1.2}, "hole_density_of_states_mass_mₑ": 1.2, "effective_density_of_valence_states_at_300_K_per_cm3": 3.4e+19, "valence_top_at": "zone-boundary point k = (0, 0, 1)", "distance_to_the_next_valence_band_eV": 0.03}, "ground_state": {"method": "r²SCAN+rVV10", "program": "dft", "energy_above_hull_meV_per_atom": 54, "magnetic_order": "none"}, "run_times": {"this_property": ["r²SCAN+rVV10 single point with band energies (8 atoms, 32 k-points, bands at 30 k-points): 16 s on 4 vCPUs (Intel Xeon).", "r²SCAN+rVV10 single point with band energies, 4 runs (8 atoms, 32 k-points): from 11 s (bands at 91 k-points) to 30 s (bands at 320 k-points) on 16 vCPUs (Intel Xeon), summing to 80 s.", "BoltzTraP2, band interpolation and Boltzmann transport (8 atoms, 5 bands, 201 irreducible k-points): 3 s on 4 vCPUs (AMD EPYC).", "Together these used 23 vCPU-minutes."]}}